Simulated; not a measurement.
{"series": "Scattering at the faces of Mo (bcc), with a thin quenched layer of SiOCH", "what_changes": "the face", "about": "These values are gathered from the members' own records, and the series may have further members that aren't given here. A pair of members is compared in the methods that have both. The methods disagree on it if two put it in opposite orders, each by more than any stated margin, and it's otherwise too close to tell if one is within that margin. Signs are counted likewise. A percentage is null where the mean size is within the margin. Agreement between methods doesn't show that they're right.", "quantities": [{"quantity": "drift_lost", "methods_and_checks": ["Plane-wave PAW DFT in the DFT code gave the probabilities with which the face reflects each Bloch state at the Fermi level of a half-infinite crystal into each other one. Boltzmann's equation then gave what that costs a current along the face, with the crystal's own band velocities and one mean free path for all states. Nothing is fitted. Structures were relaxed in r²SCAN (with rVV10 under a sheet), in cells about 1 nm wide, but for steps and ordered layers. A learned potential first relaxed any defects and roughness, and annealed or melted any cover that was laid at random, which may have ordered. All methods share those structures. Faces and their endings were chosen by their geometry, and not by their energies. drift_lost is 0 for a face that keeps every electron's velocity along it, and 1 for a diffuse one, and it passes 1 where electrons are turned back. One minus it is the specularity that gives a thick film the same resistivity under Fuchs' boundary condition on this crystal's own Fermi surface. That isn't the one that the free-electron formula would fit, nor the share that keeps its wavevector. The added resistivity times the thickness is for one such face on a film that is much thicker than the mean free path, and doesn't depend on that path. Both are means over the current's directions in the face, unless one is named. A point defect's cross-section is the rise in drift_lost over the flat bare face's, times the area for each defect. The atoms are frozen. Left out are roughness on scales beyond the cell, any conduction by surface states or by a covering layer itself, collisions while an electron lingers at the face, and a thin film's own quantised bands. This method missed its lab check. The main method differed from 14 measured rises in resistivity of thin single-crystal films, of 6 elemental metals, by a factor of 1.8 on average (all too low), with a guessed roughness or cover and the other face diffuse. In the one magnet it was over fourfold too low. It differed from 12 measured effects of covering or roughening a face by a factor of 2.0 on average, and on differences between one metal's covers did hardly better than predicting none. Nearly all of those measurements are from one laboratory. No compound has a firm check. Earlier calculations of scattering at faces missed too. For adsorbates in eight small cells, a cutoff of 570 eV, a thicker slab and a denser self-consistent mesh each moved drift_lost by at most 1.5%, four times the summed k-points by at most 3% (but one bare face's by 7%), and a deeper and finer relaxation by at most 6%. Cells 1.5 times as wide moved it by at most 3% for four rough faces and by +13% for an oxidised one, and raised four lone adsorbates' cross-sections by 0 to 23%. A smearing of 0.2 eV can itself change a face's reflections. Quantum wave packets, in tight-binding models fitted to DFT, were run on wide unrelaxed films 4 to 10 nm thick, with a lifetime of 15 fs. Their rise over the bulk's resistivity was the following multiple of this model's for the same finite film: 1.07 to 1.4 for rough Cu(111) and Cu(100), 1.4 to 1.6 for rough Rh(111), 1.6 to 2.4 for rough Mo(100), 0.8 to 0.9 for flat Cu(111), 1.2 to 1.3 for flat Rh(111), and 1.6 to 1.9 for flat Mo(100). On flat Cu(100) they gave a rise of 2 to 4%, where this model gives under 0.5%."], "members": [{"member": "Mo(110)"}, {"member": "Mo(100)"}, {"member": "Mo(211)"}]}, {"quantity": "one face's added resistivity times the film's thickness, in µΩ cm nm", "methods_and_checks": ["Plane-wave PAW DFT in the DFT code gave the probabilities with which the face reflects each Bloch state at the Fermi level of a half-infinite crystal into each other one. Boltzmann's equation then gave what that costs a current along the face, with the crystal's own band velocities and one mean free path for all states. Nothing is fitted. Structures were relaxed in r²SCAN (with rVV10 under a sheet), in cells about 1 nm wide, but for steps and ordered layers. A learned potential first relaxed any defects and roughness, and annealed or melted any cover that was laid at random, which may have ordered. All methods share those structures. Faces and their endings were chosen by their geometry, and not by their energies. drift_lost is 0 for a face that keeps every electron's velocity along it, and 1 for a diffuse one, and it passes 1 where electrons are turned back. One minus it is the specularity that gives a thick film the same resistivity under Fuchs' boundary condition on this crystal's own Fermi surface. That isn't the one that the free-electron formula would fit, nor the share that keeps its wavevector. The added resistivity times the thickness is for one such face on a film that is much thicker than the mean free path, and doesn't depend on that path. Both are means over the current's directions in the face, unless one is named. A point defect's cross-section is the rise in drift_lost over the flat bare face's, times the area for each defect. The atoms are frozen. Left out are roughness on scales beyond the cell, any conduction by surface states or by a covering layer itself, collisions while an electron lingers at the face, and a thin film's own quantised bands. This method missed its lab check. The main method differed from 14 measured rises in resistivity of thin single-crystal films, of 6 elemental metals, by a factor of 1.8 on average (all too low), with a guessed roughness or cover and the other face diffuse. In the one magnet it was over fourfold too low. It differed from 12 measured effects of covering or roughening a face by a factor of 2.0 on average, and on differences between one metal's covers did hardly better than predicting none. Nearly all of those measurements are from one laboratory. No compound has a firm check. Earlier calculations of scattering at faces missed too. For adsorbates in eight small cells, a cutoff of 570 eV, a thicker slab and a denser self-consistent mesh each moved drift_lost by at most 1.5%, four times the summed k-points by at most 3% (but one bare face's by 7%), and a deeper and finer relaxation by at most 6%. Cells 1.5 times as wide moved it by at most 3% for four rough faces and by +13% for an oxidised one, and raised four lone adsorbates' cross-sections by 0 to 23%. A smearing of 0.2 eV can itself change a face's reflections. Quantum wave packets, in tight-binding models fitted to DFT, were run on wide unrelaxed films 4 to 10 nm thick, with a lifetime of 15 fs. Their rise over the bulk's resistivity was the following multiple of this model's for the same finite film: 1.07 to 1.4 for rough Cu(111) and Cu(100), 1.4 to 1.6 for rough Rh(111), 1.6 to 2.4 for rough Mo(100), 0.8 to 0.9 for flat Cu(111), 1.2 to 1.3 for flat Rh(111), and 1.6 to 1.9 for flat Mo(100). On flat Cu(100) they gave a rise of 2 to 4%, where this model gives under 0.5%."], "members": [{"member": "Mo(110)"}, {"member": "Mo(100)"}, {"member": "Mo(211)"}]}]}